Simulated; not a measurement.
{"formula": "LiV2F6", "space_group": "P4_2/mnm", "property": "magnetocrystalline anisotropy and orbital moments", "method": {"name": "r²SCAN with spin–orbit coupling, by second variation with a local stand-in for r²SCAN's exchange–correlation kernel in the spins' response", "program": "dft", "known_error": "On 20 ferromagnetic metals in our tests, given their measured structures and orders, it had the measured easy direction for 15 and the anisotropy constant within a factor of two for 10, but another order can reverse its sign."}, "notes": ["The finest k-mesh has 1,728 points, with 117 empty bands and a smearing of 0.1 eV.", "The remaining notes are on the crystal's structure and ground state.", "r²SCAN+U can choose the wrong magnetic order, or give one to a crystal that really has none."], "caution": "The crystal's structure or ground state is in some doubt; see the notes after the results.", "structure": {"cell": {"a": 4.669, "c": 9.267}, "sites": [["Li", "2a", 0, 0, 0], ["V", "4e", 0, 0, 0.3327], ["F", "4f", 0.3045, 0.3045, 0], ["F", "8j", 0.3011, 0.3011, 0.3316]], "relaxed_in": "r²SCAN+U (U = 1 eV on V)", "starting_structure": "a calculated one from the Materials Project"}, "values": {"anisotropy_constant_MJ_per_m3": null}, "ground_state": {"method": "r²SCAN+U", "program": "dft", "energy_above_hull_meV_per_atom": 0, "magnetic_order": "ferromagnetic"}, "notes_on_the_results": {"notes": ["None of the figures below is given as a value, since it is an oxide or a halide that comes out as a metal, which is often false and then spoils the anisotropy.", "Spin–orbit coupling is added to the collinear state by second variation. In r²SCAN the spin moments within atomic spheres are V 1.91 μB. This calculation leaves out the U, so its moments and gap differ from the ground state's. The net spin moment gives μ₀M = 0.58 T.", "The easy axis comes out as c. Spins at right angles to it, along a, cost 0.060 meV per magnetic atom more, so K = 0.190 MJ/m³, to within about 0.013 from the k-points and their smearing.", "Orbital moments within atomic spheres, in second variation, with the spins along c and then along a, and positive where parallel to the atom's spin: V −0.040 and −0.035 μB.", "The remaining notes are on the crystal's structure and ground state.", "The crystal comes out as a metal with its U, which suits insulators: a U favours moments, and an order of charges or orbitals that would open a gap can be missed."]}, "run_times": {"this_property": ["r²SCAN single point with force-theorem magnetic anisotropy, 2 runs (18 atoms, 216 k-points, spin-polarised): 38 s and 81 s (1,728-point k-mesh for the non-self-consistent bands) on 16 vCPUs (AMD EPYC).", "pymatgen, Ewald sums of magnetic dipoles: 1 s on 4 vCPUs (Intel Xeon).", "Together these used 32 vCPU-minutes."]}}